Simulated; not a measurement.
{"formula": "Pb8MnFe2F24", "space_group": "P2_1/c", "property": "refractive index and optical absorption", "method": {"name": "r²SCAN+U by independent particles, moved to HSE06's gap, without excitons, local fields, phonons or spin–orbit coupling", "program": "dft", "known_error": "We have no test on magnets, and in our tests on 54 other crystals with direct gaps over 1.2 eV, it missed the refractive index measured below the gap by 3% on average."}, "notes": ["In a magnet one shift for all transitions is crude, and those within an ion's own shell, which colour many such crystals, are missing. If p, d or f levels of Pb form a band edge, spin–orbit coupling mixes them, which can brighten a weak or forbidden transition, though not one that parity forbids, and can shrink the spread between polarisations.", "The onsets share the error of HSE06's gap. In our tests on 44 magnetic insulators of 3d metals, HSE06 missed the measured gap, mostly an edge of absorption, by 0.7 eV on average, and was usually too wide.", "Coordinates of k are in the reciprocal axes of the conventional cell.", "The remaining notes are on the crystal's structure and ground state.", "In our tests on five chlorides and bromides, the gap in r²SCAN with a U was up to 1.5 eV too narrow. We have tested no fluoride, whose gap may be several eV too narrow.", "r²SCAN+U can choose the wrong magnetic order, or give one to a crystal that really has none."], "caution": "Some of these results are doubtful; see the notes after them.", "values": {"refractive_index_at_long_wavelengths": 1.78, "electronic_permittivity": 3.18, "refractive_index_at_589_nm": 1.82, "refractive_index_at_589_nm_by_polarisation": {"at 40° from c": 1.79, "at 25° from a": 1.84, "along b": 1.84}, "birefringence_at_long_wavelengths": 0.034, "birefringence_at_589_nm": 0.047, "abbe_number": 25, "onset_of_direct_absorption_at_1_per_μm_eV": 2.85, "onset_above_band_gap_eV": 0.02, "onset_of_direct_absorption_at_10_per_μm_eV": 4.21, "direct_absorption_at_589_nm_per_μm": 0, "efficiency_of_an_ideal_solar_cell_0.5_μm_thick_by_direct_absorption_percent": 2.5}, "structure": {"cell": {"a": 9.394, "b": 5.63, "c": 20.142, "beta": 104.83}, "sites": [["Pb", "4e", 0.0969, -0.001, 0.8217], ["Pb", "4e", 0.1737, 0.0257, 0.6316], ["Pb", "4e", 0.3593, 0.5255, 0.7759], ["Pb", "4e", 0.439, 0.5029, 0.5878], ["Mn", "2a", 0, 0, 0], ["Fe", "4e", 0.2526, 0.5013, 0.9538], ["F", "4e", 0.1087, 0.6856, 0.9869], ["F", "4e", 0.1288, 0.2164, 0.9508], ["F", "4e", 0.1263, 0.7415, 0.2266], ["F", "4e", 0.1305, 0.246, 0.2282], ["F", "4e", 0.1355, 0.5708, 0.8603], ["F", "4e", 0.1402, 0.0577, 0.0959], ["F", "4e", 0.3427, 0.0713, 0.5491], ["F", "4e", 0.3564, 0.561, 0.321], ["F", "4e", 0.3687, 0.7125, 0.457], ["F", "4e", 0.3782, 0.1818, 0.4114], ["F", "4e", 0.3892, 0.2396, 0.6836], ["F", "4e", 0.3915, 0.7485, 0.1806]], "relaxed_in": "r²SCAN+U (U = 1.7 eV on Mn and 2.5 eV on Fe)", "starting_structure": "a measured one from the Crystallography Open Database"}, "ground_state": {"method": "r²SCAN+U", "program": "dft", "energy_above_hull_meV_per_atom": 0, "magnetic_order": "ferrimagnetic", "kind_of_order_is_decided_in_this_method": false}, "notes_on_the_results": {"notes": ["Every transition is moved up by 1.05 eV, which makes the least direct gap 2.83 eV, as in HSE06. That is also its band gap.", "The transition across r²SCAN+U's least direct gap, at the zone-boundary point k = (0.5, 0, 0), is forbidden or nearly so: its Kane energy 2|p|²/m is under 0.01 eV. No transition at that point up to 3.0 eV higher has a mean Kane energy of 1 eV.", "Some polarisation reaches 1 per μm at 2.85 eV, but from 2.96 to 3.26 eV none does, and only at 4.70 eV do they all. The first polarisation lies along b and the last along b, 0° apart. In between, the strongest absorption falls back to 0.00 per μm, at 3.10 eV.", "Up to 10 eV, the mean ε₂, smoothed by 0.1 eV, has 6 peaks, of which the lowest in energy and the most prominent are 0.19 at 3.3 eV, 0.70 at 4.3 eV, 4.7 at 7.4 eV and 5.2 at 9.2 eV.", "Sunlight (AM1.5G) offers 2.9 mA/cm² above the band gap of 2.83 eV, of which a film 500 nm thick on a mirror, with no reflection at its front, absorbs 1.1. With only the radiative loss of a perfect absorber with that gap, a film's efficiency would be 2.5%.", "A weaker band lies below the main absorption, and the onset at 1 per μm may be either's.", "The remaining notes are on the crystal's structure and ground state.", "The magnetic order is undecided, since the lowest states are too close to rank with confidence."]}, "run_times": {"this_property": ["HSE06 single point with band energies (70 atoms, 6 k-points, bands at 2 k-points, spin-polarised): 4.3 min on 32 vCPUs (Intel Xeon).", "r²SCAN+U single point with independent-particle optics (70 atoms, 40 k-points, 577 bands, k·p interpolation between the k-points, spin-polarised): 9.5 min on 16 vCPUs (Intel Xeon).", "r²SCAN+U single point with independent-particle optics (70 atoms, 40 k-points, 1 k-point for the optics, 130 empty bands, spin-polarised): 12 min on 16 vCPUs (Intel Xeon).", "Together these used 8.0 vCPU-hours."]}}